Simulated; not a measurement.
{"formula": "BaLaAgTeS2", "space_group": "Cmcm", "property": "infrared spectrum", "method": {"name": "r²SCAN+rVV10, from the harmonic vibrations at Γ and the Born charges, with the response to a field in r²SCAN", "program": "dft", "known_error": "In our tests of r²SCAN on 200 measured infrared and Raman lines of 41 crystals, half of the frequencies were within 1.6% and nine in ten within 7%, soft ones worst, but no intensity was compared with a measurement."}, "notes": ["By symmetry, the optical modes are 5Ag + 4B1g + B2g + 5B3g, seen in Raman spectra alone; 6B1u + 6B2u + 4B3u, seen in infrared spectra alone; and 2Au, seen in neither.", "Only a few kinds of bond are examined in naming a mode's motion, so it may also stretch others.", "The lines are at their harmonic, transverse frequencies. Stability away from Γ wasn't calculated. Intensities are areas, averaged over directions and for a mole of the formula as it's written. A relative one has the largest as 100, and is null where symmetry forbids the line. Brackets give the direction of the field that is absorbed. Only the main shares of the kinetic energy are given.", "The values leave out spin–orbit coupling.", "The remaining notes are on the crystal's structure and ground state.", "r²SCAN+rVV10 puts Cu's and Ag's filled d levels too high, so such a compound's gap is typically 0.6 to 1.1 eV too narrow, and can close."], "values": {"infrared_active_lines": 16, "strongest_line_cm-1": 165, "its_intensity_km_per_mol": 677, "total_intensity_km_per_mol": 1828, "highest_polar_longitudinal_frequency_cm-1": 258, "lines": [{"frequency_cm-1": 24, "symmetry": "B1u (∥ c)", "relative_intensity": 0, "raman_active": false, "kinetic_energy": "Ba 39%, La 34%, Te 18%"}, {"frequency_cm-1": 42, "symmetry": "B1g", "relative_intensity": null, "raman_active": true, "kinetic_energy": "Ag 40%, Te 33%, Ba 27%"}, {"frequency_cm-1": 48, "symmetry": "Ag", "relative_intensity": null, "raman_active": true, "kinetic_energy": "Ag 41%, Te 27%, Ba 26%"}, {"frequency_cm-1": 55, "symmetry": "B3g", "relative_intensity": null, "raman_active": true, "kinetic_energy": "Ba 60%, Ag 28%"}, {"frequency_cm-1": 59, "symmetry": "Au", "relative_intensity": null, "raman_active": false, "kinetic_energy": "La 85%, S 15%"}, {"frequency_cm-1": 64, "symmetry": "B3u (∥ a)", "relative_intensity": 0, "raman_active": false, "kinetic_energy": "La 45%, Ag 34%"}, {"frequency_cm-1": 72, "symmetry": "B1u (∥ c)", "relative_intensity": 0, "raman_active": false, "kinetic_energy": "Ag 64%, Te 19%"}, {"frequency_cm-1": 76, "symmetry": "B3g", "relative_intensity": null, "raman_active": true, "kinetic_energy": "Ag 59%, Ba 36%"}, {"frequency_cm-1": 79, "symmetry": "B1g", "relative_intensity": null, "raman_active": true, "kinetic_energy": "Ba 69%, Ag 25%"}, {"frequency_cm-1": 80, "symmetry": "B3u (∥ a)", "relative_intensity": 0, "raman_active": false, "kinetic_energy": "Ba 70%"}, {"frequency_cm-1": 84, "symmetry": "B2u (∥ b)", "relative_intensity": 3, "raman_active": false, "kinetic_energy": "Ag 46%, La 27%"}, {"frequency_cm-1": 100, "symmetry": "Ag", "relative_intensity": null, "raman_active": true, "kinetic_energy": "Ba 69%, Ag 26%"}, {"frequency_cm-1": 102, "symmetry": "B1u (∥ c)", "relative_intensity": 6, "raman_active": false, "kinetic_energy": "La 46%, Ba 31%, S 17%"}, {"frequency_cm-1": 103, "symmetry": "B3g", "relative_intensity": null, "raman_active": true, "kinetic_energy": "Te 97%"}, {"frequency_cm-1": 107, "symmetry": "B2u (∥ b)", "relative_intensity": 10, "raman_active": false, "kinetic_energy": "Ba 54%, La 38%"}, {"frequency_cm-1": 121, "symmetry": "B2u (∥ b)", "relative_intensity": 5, "raman_active": false, "kinetic_energy": "La 63%"}, {"frequency_cm-1": 123, "symmetry": "B1u (∥ c)", "relative_intensity": 24, "raman_active": false, "kinetic_energy": "La 63%, Te 34%"}, {"frequency_cm-1": 135, "symmetry": "B3u (∥ a)", "relative_intensity": 20, "raman_active": false, "kinetic_energy": "Te 60%, Ag 32%"}, {"frequency_cm-1": 135, "symmetry": "B1g", "relative_intensity": null, "raman_active": true, "kinetic_energy": "Te 62%, Ag 34%"}, {"frequency_cm-1": 139, "symmetry": "Ag", "relative_intensity": null, "raman_active": true, "kinetic_energy": "Te 70%, Ag 25%"}, {"frequency_cm-1": 144, "symmetry": "B2u (∥ b)", "relative_intensity": 10, "raman_active": false, "kinetic_energy": "Te 61%, La 20%"}, {"frequency_cm-1": 162, "symmetry": "Au", "relative_intensity": null, "raman_active": false, "kinetic_energy": "S 85%, La 15%"}, {"frequency_cm-1": 165, "symmetry": "B3u (∥ a)", "relative_intensity": 100, "raman_active": false, "kinetic_energy": "S 78%"}, {"frequency_cm-1": 176, "symmetry": "B1u (∥ c)", "relative_intensity": 47, "raman_active": false, "kinetic_energy": "S 74%, La 23%"}, {"frequency_cm-1": 184, "symmetry": "B2g", "relative_intensity": null, "raman_active": true, "kinetic_energy": "S 100%"}, {"frequency_cm-1": 185, "symmetry": "B1g", "relative_intensity": null, "raman_active": true, "kinetic_energy": "S 97%"}, {"frequency_cm-1": 216, "symmetry": "B3g", "relative_intensity": null, "raman_active": true, "kinetic_energy": "S 92%"}, {"frequency_cm-1": 223, "symmetry": "B2u (∥ b)", "relative_intensity": 38, "raman_active": false, "kinetic_energy": "S 76%, La 21%"}, {"frequency_cm-1": 224, "symmetry": "B1u (∥ c)", "relative_intensity": 5, "raman_active": false, "kinetic_energy": "S 82%", "motion": "stretches Ag–S"}, {"frequency_cm-1": 233, "symmetry": "B3g", "relative_intensity": null, "raman_active": true, "kinetic_energy": "S 91%", "motion": "stretches Ag–S"}, {"frequency_cm-1": 235, "symmetry": "Ag", "relative_intensity": null, "raman_active": true, "kinetic_energy": "S 92%", "motion": "stretches Ag–S"}, {"frequency_cm-1": 236, "symmetry": "Ag", "relative_intensity": null, "raman_active": true, "kinetic_energy": "S 98%"}, {"frequency_cm-1": 248, "symmetry": "B2u (∥ b)", "relative_intensity": 0, "raman_active": false, "kinetic_energy": "S 87%", "motion": "stretches Ag–S"}]}, "structure": {"cell": {"a": 4.296, "b": 14.664, "c": 11.53}, "sites": [["Ag", "4c", 0, 0.4837, 0.25], ["Ba", "4c", 0, 0.784, 0.25], ["La", "4a", 0, 0, 0], ["Te", "4c", 0, 0.1028, 0.25], ["S", "8f", 0, 0.3785, 0.0751]], "relaxed_in": "r²SCAN+rVV10", "starting_structure": "a calculated one from the Open Quantum Materials Database"}, "ground_state": {"method": "r²SCAN+rVV10", "program": "dft", "energy_above_hull_meV_per_atom": 91, "magnetic_order": "none"}, "notes_on_the_results": {"notes": ["The Born charges, as means over directions and each element's atoms, are 0.47 for Ag, 2.87 for Ba, 3.80 for La, −2.16 for Te and −2.49 for S. A line's dipole needn't follow from the mean Born charges, since their principal values run from 2.09 to 3.59 for Ba, from 2.18 to 4.62 for La and from −3.09 to −1.68 for S."]}, "run_times": {"this_property": ["r²SCAN+rVV10 finite-difference Γ-point phonons with their ground state (12 atoms, 40 k-points): 45 s on 16 vCPUs (AMD EPYC).", "r²SCAN DFPT permittivity and Born charges with their ground state (12 atoms, 40 k-points, further k-points of its own for the field's response): 24 s on 16 vCPUs (AMD EPYC).", "Together these used 18 vCPU-minutes."]}}